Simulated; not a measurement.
{"formula": "BaGd2CuO5", "space_group": "Pnma", "property": "Mössbauer parameters", "of": {"nucleus": "155Gd"}, "method": {"name": "r²SCAN", "program": "dft", "known_error": "In our tests its isomer shifts missed 17 measured ones by 0.02 mm/s on average, of a range of 0.7."}, "notes": ["The parameters are for atoms at rest. Velocities are for the γ ray of 86.5 keV. They are calculated without the U, on the structure and in the magnetic order that r²SCAN+U gave. The coupling is eQVzz, for the ground level's tabulated quadrupole moment Q of +1270 mb (Stone, IAEA, INDC(NDS)-0833, 2021). A site's number counts its element's sites in the structure's order.", "The isomer shift is against a source in SmPd₃, from the density at the nucleus by a straight line that is fitted to the measured shifts of 17 sites. Thirteen of those sites are in closely related silicides, and none is in an oxide. In our tests on three metals, Vzz was 0.4 to 1.6 times the measured one.", "Spin–orbit coupling is left out, which can move the gradients at and beside Gd. In our tests it moved some heavy elements' by next to nothing, and Bi's in Bi₂Se₃ by over half.", "The gradients are those of the magnetic state, whose order, uneven filling of the orbitals or slight distortion can give a site a gradient or an asymmetry that the structure's symmetry forbids.", "The remaining notes are on the crystal's structure and ground state.", "In our tests on ten oxides and oxychlorides of divalent Cu, the gap in r²SCAN with a U missed measured ones by 0.4 eV on average, and was from 1.0 too narrow to 0.4 too wide.", "r²SCAN+U can choose the wrong magnetic order, or give one to a crystal that really has none."], "caution": "The crystal's structure or ground state is in some doubt; see the notes after the results.", "structure": {"cell": {"a": 12.294, "b": 5.725, "c": 7.236}, "sites": [["Ba", "4c", 0.0945, 0.25, 0.0692], ["Gd", "4c", 0.2117, 0.25, 0.6145], ["Gd", "4c", 0.426, 0.25, 0.8953], ["Cu", "4c", 0.34, 0.25, 0.2854], ["O", "4c", 0.401, 0.25, 0.5781], ["O", "8d", 0.0673, 0.5095, 0.6672], ["O", "8d", 0.2278, 0.0068, 0.3524]], "relaxed_in": "r²SCAN+U (U = 3 eV on Cu)", "starting_structure": "a calculated one from the Materials Project"}, "values": {"sites": {"Gd1": {"isomer_shift_mm_per_s": 0.48, "quadrupole_coupling_mm_per_s": -2.35, "Vzz_1e21_V_per_m2": -5.33, "asymmetry": 0.49, "Vzz_axis": "towards a neighbouring O"}, "Gd2": {"isomer_shift_mm_per_s": 0.52, "quadrupole_coupling_mm_per_s": -4.15, "Vzz_1e21_V_per_m2": -9.43, "asymmetry": 0.08, "Vzz_axis": "along c (towards a neighbouring O)"}}, "mean_isomer_shift_mm_per_s": 0.5}, "ground_state": {"method": "r²SCAN+U", "program": "dft", "energy_above_hull_meV_per_atom": 0, "magnetic_order": "antiferromagnetic"}, "notes_on_the_results": {"notes": ["No hyperfine field is given, since in our tests at Eu and Gd its contact part was 3 to 8 times the whole measured field.", "The remaining notes are on the crystal's structure and ground state.", "In rougher runs, whose k-points may differ, another magnetic order lies only 1.2 meV per Gd or Cu atom above the one that is given, and has a gap in r²SCAN+U that is about 0.5 eV narrower.", "The electrons with a U may settle in several states, and this is the lowest that a search found in this cell."]}, "run_times": {"this_property": ["r²SCAN single point (36 atoms, 16 k-points, spin-polarised): 5.1 min on 4 vCPUs (Intel Xeon).", "r²SCAN single point (36 atoms, 105 k-points, spin-polarised): 7.5 min on 16 vCPUs (Intel Xeon).", "r²SCAN single point with electric field gradients (36 atoms, 105 k-points, spin-polarised): 5.8 min on 16 vCPUs (Intel Xeon).", "Together these used 3.9 vCPU-hours."]}}